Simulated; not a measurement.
{"formula": "LaSc3(BO3)4", "space_group": "R32", "property": "refractive index and optical absorption", "method": {"name": "r²SCAN by independent particles, moved to HSE06's gap, without excitons, local fields, phonons or spin–orbit coupling", "program": "dft", "known_error": "In our tests on 54 crystals with direct gaps over 1.2 eV, it missed the refractive index measured below the gap by 3% on average, while Abbe numbers were about a quarter too high, and absorption near the edge was often only half the measured."}, "notes": ["r²SCAN misplaces the f levels of La, so the transitions from or to them are unreliable.", "The remaining notes are on the crystal's structure and ground state.", "A crystal with this formula and space group has been made, but this one began from another, predicted structure, and needn't have the same arrangement of atoms.", "The gap in r²SCAN is typically 20 to 30% too narrow, by our tests."], "structure": {"cell": {"a": 9.53, "c": 8.478}, "sites": [["La", "3a", 0, 0, 0], ["Sc", "9d", 0.5052, 0, 0], ["B", "3b", 0, 0, 0.5], ["B", "9e", 0.4908, 0, 0.5], ["O", "9e", 0.1452, 0, 0.5], ["O", "9e", 0.6355, 0, 0.5], ["O", "18f", 0.0135, 0.1925, 0.814]], "relaxed_in": "r²SCAN", "starting_structure": "a calculated one from the Materials Project"}, "values": {"refractive_index_at_long_wavelengths": 1.82, "electronic_permittivity": 3.3, "refractive_index_at_589_nm": 1.84, "refractive_index_at_589_nm_by_polarisation": {"across c": 1.85, "along c": 1.82}, "birefringence_at_long_wavelengths": 0.028, "birefringence_at_589_nm": 0.029, "abbe_number": 49, "onset_of_direct_absorption_at_1_per_μm_eV": 6.0, "onset_above_band_gap_eV": 0.09, "onset_of_direct_absorption_at_10_per_μm_eV": 6.25, "direct_absorption_at_589_nm_per_μm": 0, "efficiency_of_an_ideal_solar_cell_0.5_μm_thick_by_direct_absorption_percent": 0.0}, "measured": ["Measured on LaSc3(BO3)4 (phase not stated): refractive index 1.8272 (single crystal, at 1000 nm, along y).", "Measured on LaSc3(BO3)4 (phase not stated): refractive index 1.828 (single crystal, at 1000 nm, along z).", "Measured on LaSc3(BO3)4 (phase not stated): refractive index 1.828 (single crystal, at 1000 nm, along x)."], "ground_state": {"method": "r²SCAN", "program": "dft", "energy_above_hull_meV_per_atom": 110, "magnetic_order": "none"}, "notes_on_the_results": {"notes": ["Every transition is moved up by 1.44 eV, which makes the least direct gap 5.94 eV, as in HSE06. The band gap in HSE06 is 5.91 eV, and without phonons nothing is absorbed between the two. The calculated cell is nearly 4 copies of a smaller one, whose bands it folds together, so the least direct gap here may be an indirect gap of that smaller cell.", "The transition across r²SCAN's least direct gap, at Γ in this cell's folded zone, is forbidden or nearly so: its Kane energy 2|p|²/m is under 0.01 eV. The first transition at that point whose mean Kane energy is 1 eV or more lies 1.10 eV higher.", "The polarisations' onsets lie close together: their spread, from where one reaches 1 per μm to where all do, is 0.04 eV.", "Up to 13 eV, the mean ε₂, smoothed by 0.1 eV, has peaks of 4.2 at 9.0 eV, 3.4 at 11.5 eV and 3.3 at 12.4 eV.", "The onsets share the error of HSE06's gap. In our tests on crystals other than halides to which it gave 4 to 6 eV, HSE06 missed 14 measured band gaps by 0.4 eV on average, nearly always too narrow, and 28 edges of absorption by as much, either way.", "The remaining notes are on the crystal's structure and ground state.", "The crystal lies 110 meV per atom above another structure of this formula, one from the Materials Project in space group C2/c."]}, "run_times": {"this_property": ["HSE06 single point with band energies (20 atoms, 3×3×3 k-mesh, bands at 5 k-points): 13 s on 16 vCPUs (AMD EPYC).", "r²SCAN single point with independent-particle optics (20 atoms, 100 k-points, 144 bands, k·p interpolation between the k-points): 65 s on 4 vCPUs (Intel Xeon).", "r²SCAN single point with independent-particle optics (20 atoms, 100 k-points, 1 k-point for the optics, 62 empty bands): 32 s on 4 vCPUs (Intel Xeon).", "Together these used 9.9 vCPU-minutes."]}}